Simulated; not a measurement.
{"formula": "BaGe2O2N2", "space_group": "Pbcn", "property": "band gap under pressure", "method": {"name": "r²SCAN, from cells of slightly less and more volume with the shape and atoms relaxed, at 0 K", "program": "dft", "known_error": "In our tests of r²SCAN on nine mostly stiff crystals without moments, the gap's dE/d ln V was on average 1.0 eV from the measured one and its dE/dP 7 meV per GPa, though a soft crystal's error per GPa can be many times that."}, "notes": ["The remaining notes are on the crystal's structure and ground state.", "The gap in r²SCAN is typically 20 to 30% too narrow, by our tests."], "caution": "Some of these results are doubtful; see the notes after them.", "values": {"gap_slope_with_pressure_meV_per_GPa": 19.2, "gap_slope_with_log_volume_eV": -1.65, "least_direct_gap_slope_with_log_volume_eV": -1.9, "hydrostatic_bulk_modulus_GPa": 86.1}, "structure": {"cell": {"a": 14.937, "b": 5.467, "c": 5.028}, "sites": [["Ba", "4c", 0, 0.2385, 0.25], ["Ge", "8d", 0.1966, 0.3307, 0.691], ["O", "8d", 0.0873, 0.2419, 0.7561], ["N", "8d", 0.2115, 0.3572, 0.3266]], "relaxed_in": "r²SCAN", "starting_structure": "a guess, made by putting other elements into another crystal's structure, and relaxing or resizing it with learned potentials"}, "ground_state": {"method": "r²SCAN", "program": "dft", "energy_above_hull_meV_per_atom": 1, "band_gap_eV": 3.89, "magnetic_order": "none"}, "notes_on_the_results": {"notes": ["With 2% less and more volume (steps of 0.02 in ln V), and the shape and atoms relaxed, the pressure changes by +1.83 and −1.62 GPa, which is a bulk modulus of 86.1 GPa. Each 1% of volume changes a by 0.29%, b by 0.48% and c by 0.22%.", "The r²SCAN gap changes by +31 meV when squeezed and by −35 meV when stretched, so dE/d ln V is −1.65 eV and dE/dP is 19.2 meV per GPa.", "The least direct gap changes by +37 meV when squeezed and by −39 meV when stretched, so its dE/d ln V is −1.90 eV and its dE/dP is 22.1 meV per GPa.", "Its elastic constants didn't settle whether the structure is mechanically stable, and these results are for it with its symmetry kept."]}, "run_times": {"this_property": ["r²SCAN relaxation in a fixed cell, 6 runs (28 atoms, 100 k-points): from 25 s (3 steps) to 68 s (5 steps) on 16 vCPUs (Intel Xeon), summing to 4.7 min.", "r²SCAN single point with band energies, 3 runs (28 atoms, 24 k-points, bands at 49 k-points): 21 to 28 s each on 16 vCPUs (Intel Xeon), summing to 76 s.", "Together these used 95 vCPU-minutes."]}}